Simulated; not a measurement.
{"formula": "CaY4Bi5", "space_group": "Immm", "property": "electric field gradients and quadrupole couplings", "method": {"name": "r²SCAN+rVV10", "program": "dft", "known_error": "In our tests on 74 crystals, 83 quadrupole couplings of various elements lay typically 10% from the measured ones, and within 25% four times in five, though small ones can be far off."}, "notes": ["The gradients are for atoms at rest. Vzz is the tensor's principal value of largest size. A coupling is the size of eQVzz/h, for the isotope's tabulated quadrupole moment Q (Stone, IAEA, INDC(NDS)-0833, 2021, and for Bi arXiv:2503.19488). A site's number counts its element's sites in the structure's order. The gradients are calculated with harder PAW data than usual, which can change the gradients at elements other than Bi by about a tenth.", "Spin–orbit coupling is left out, which can move the gradients at and beside Bi. In our tests it moved some heavy elements' by next to nothing, and Bi's in Bi₂Se₃ by over half."], "caution": "Some of these results are doubtful; see the notes after them.", "values": {"sites": {"Ca": {"Vzz_1e21_V_per_m2": -0.73, "asymmetry": 0.09, "isotope": "43Ca", "quadrupole_coupling_size_MHz": 0.717, "highest_NQR_line_MHz": 0.154}, "Y1": {"Vzz_1e21_V_per_m2": 0.94, "asymmetry": 0.01}, "Y2": {"Vzz_1e21_V_per_m2": -0.35, "asymmetry": 0.35}, "Bi1": {"Vzz_1e21_V_per_m2": -3.59, "asymmetry": 0.25, "Vzz_axis": "along b (towards a neighbouring Ca)", "isotope": "209Bi", "quadrupole_coupling_size_MHz": 36.6, "highest_NQR_line_MHz": 6.07}, "Bi2": {"Vzz_1e21_V_per_m2": -2.73, "asymmetry": 0.66, "Vzz_axis": "along c", "isotope": "209Bi", "quadrupole_coupling_size_MHz": 27.9, "highest_NQR_line_MHz": 4.48}, "Bi3": {"Vzz_1e21_V_per_m2": -3.36, "asymmetry": 0.96, "Vzz_axis": "along b (towards a neighbouring Y)", "isotope": "209Bi", "quadrupole_coupling_size_MHz": 34.3, "highest_NQR_line_MHz": 5.26}}}, "structure": {"cell": {"a": 4.466, "b": 6.312, "c": 22.418}, "sites": [["Ca", "2a", 0, 0, 0], ["Y", "4i", 0, 0, 0.2004], ["Y", "4i", 0, 0, 0.4014], ["Bi", "2d", 0.5, 0, 0.5], ["Bi", "4j", 0.5, 0, 0.1033], ["Bi", "4j", 0.5, 0, 0.3005]], "relaxed_in": "r²SCAN+rVV10", "starting_structure": "a calculated one from the Alexandria database"}, "ground_state": {"method": "r²SCAN+rVV10", "program": "dft", "energy_above_hull_meV_per_atom": 25, "magnetic_order": "none"}, "notes_on_the_results": {"notes": ["At Bi1, a coarser mesh of k-points changes the gradient by 6%.", "At Bi2, a coarser mesh of k-points changes the gradient by 7%.", "At Bi3, a coarser mesh of k-points changes the gradient by 7%.", "By Löwdin's projections, Bi1's p orbital along the axis of Vzz holds 1.36 electrons, and the two across it 1.32 each on average; Bi2's p orbital along the axis of Vzz holds 1.34 electrons, and the two across it 1.32 each on average; Bi3's p orbital along the axis of Vzz holds 1.32 electrons, and the two across it 1.31 each on average. These counts move charge from anions to cations, so they compare only between sites with like neighbours, and to about 0.03 electron. In our tests an imbalance of under 0.2 electron followed the gradient poorly.", "At Ca, Y1 and Y2, a coarser mesh of k-points may change the gradient by up to a quarter, or by 0.04 × 10²¹ V/m² where it is small.", "Where the asymmetry is near 1, Vzz's sign and axis say little."]}, "run_times": {"this_property": ["r²SCAN+rVV10 single point with electric field gradients, 2 runs (10 atoms, 800 eV cutoff): 38 s (560 k-points) and 93 s (1,280 k-points) on 16 vCPUs (AMD EPYC).", "r²SCAN+rVV10 single point (10 atoms, 336 k-points): 18 s on 16 vCPUs (AMD EPYC).", "Together these used 40 vCPU-minutes."]}}